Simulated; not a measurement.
{"formula": "Y3Co4B4C3", "space_group": "I4/mmm", "property": "Bader charges", "method": {"name": "r²SCAN, with Bader's analysis of the density", "program": "our DFT code", "known_error": "In our tests on over 100 crystals, our DFT code's and VASP's mean charges of an element differed by 0.01 e in the median, and by about 0.3 e at most, in perchlorates, where our DFT code's match a calculation with all the electrons."}, "notes": ["Sites are numbered by element in the order of the structure's list, and are given only where an element's atoms differ by 0.05 e or more.", "A Bader charge is not an oxidation state: in a salt it's usually smaller, and in an alloy it also counts how the atoms share the space.", "Our own script averages the atoms' charges, and gives any maximum of the density on a bond between two like atoms of a non-metal or metalloid to those atoms.", "Electrons between the atoms, as in an electride, count as an atom's unless the density has a maximum there.", "The remaining notes are on the crystal's structure and ground state.", "r²SCAN puts the magnetic metals Cr, Fe and Co too low in energy beside many of their compounds, so one that has been made can seem unstable, most of all where that element is among its competing phases.", "r²SCAN can give a metal moments that are too large, or that the real one lacks, and can choose the wrong order."], "values": {"mean_charges_e": {"Y": 1.87, "Co": -0.03, "B": 0.36, "C": -2.31}, "charges_of_unlike_sites_e": {"C1": -2.49, "C2": -2.21}, "mean_basin_volumes_Å3": {"Y": 13.0, "Co": 12.0, "B": 7.0, "C": 15.3}}, "structure": {"cell": {"a": 3.52, "c": 25.98}, "sites": [["Y", "2a", 0, 0, 0], ["Y", "4e", 0, 0, 0.2986], ["Co", "8g", 0, 0.5, 0.1009], ["B", "4e", 0, 0, 0.1461], ["B", "4e", 0, 0, 0.4424], ["C", "2b", 0, 0, 0.5], ["C", "4e", 0, 0, 0.204]], "relaxed_in": "r²SCAN", "starting_structure": "a calculated one from the Open Quantum Materials Database"}, "ground_state": {"method": "r²SCAN", "program": "our DFT code", "energy_above_hull_meV_per_atom": 58, "magnetic_order": "antiferromagnetic"}, "run_times": {"this_property": ["Our DFT code, r²SCAN single point with Bader charges (14 atoms, 675 k-points, spin-polarised): 60 s on 16 vCPUs (AMD EPYC)."]}}